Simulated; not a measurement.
{"formula": "CoNb2O6", "space_group": "Pbcn", "property": "effective masses", "method": {"name": "r²SCAN+U without spin–orbit coupling or phonons, as the bare bands' conductivity masses, averaged over each edge's carriers at 300 K", "program": "The DFT code and BoltzTraP2 26.3.1"}, "notes": ["A carrier's mass is the harmonic mean over directions.", "The distance to the next band is the least at one k-point, among the states within 0.1 eV of the edge.", "A density-of-states mass is that of one band with both spins which would hold as many carriers.", "The moments are held in their order, which a real crystal may have lost at 300 K. Another order, even of nearly the same energy, can halve or double a heavy mass.", "These masses can depend strongly on the U, and with the same U two codes differed by a quarter in one of our tests. Real carriers in such a crystal may hop as small polarons, which are left out.", "Coordinates of k are in the reciprocal axes of the conventional cell.", "The remaining notes are on the crystal's structure and ground state.", "In our tests on oxides, the gap in r²SCAN with a U missed measured ones by 0.5 eV on average, and was about as often too wide as too narrow.", "r²SCAN+U can choose the wrong magnetic order, or give one to a crystal that really has none."], "caution": "Some of these results are doubtful; see the notes after them.", "values": {"electron_mass_mₑ": 3.0, "electron_masses_by_direction_mₑ": {"along a": 2.4, "along c": 3.5, "along b": 3.6}, "electron_density_of_states_mass_mₑ": 2.9, "effective_density_of_conduction_states_at_300_K_per_cm3": 1.2e+20, "conduction_bottom_at": "near k = (0, 0, 0.17)", "distance_to_the_next_conduction_band_of_its_spin_eV": 0.0, "distance_to_the_conduction_bottom_of_the_other_spin_eV": 0.23, "hole_mass_mₑ": 5.2, "hole_masses_by_direction_mₑ": {"along a": 4.3, "along c": 5.3, "along b": 6.5}, "hole_density_of_states_mass_mₑ": 2.5, "effective_density_of_valence_states_at_300_K_per_cm3": 1e+20, "valence_top_at": "Γ", "distance_to_the_next_valence_band_of_its_spin_eV": 0.0, "distance_to_the_valence_top_of_the_other_spin_eV": 0.27}, "structure": {"cell": {"a": 14.157, "b": 5.744, "c": 5.046}, "sites": [["Co", "4c", 0, 0.1588, 0.25], ["Nb", "8d", 0.1598, 0.3188, 0.7482], ["O", "8d", 0.0789, 0.1188, 0.907], ["O", "8d", 0.0958, 0.3947, 0.425], ["O", "8d", 0.2445, 0.3753, 0.0773]], "relaxed_in": "r²SCAN+U (U = 2.3 eV on Co)", "starting_structure": "a measured one from the Crystallography Open Database"}, "ground_state": {"method": "r²SCAN+U", "program": "dft", "energy_above_hull_meV_per_atom": 0, "magnetic_order": "ferromagnetic", "kind_of_order_is_decided_in_this_method": false}, "notes_on_the_results": {"notes": ["The remaining notes are on the crystal's structure and ground state.", "The magnetic order is undecided, since the lowest states are too close to rank with confidence.", "The gap depends on the order: in r²SCAN+U and on the same k-points, another state, with opposed spins and no net moment, has a gap that is 0.14 eV wider."], "on_the_method": {"known_error": "We have no test on magnets or on bands as narrow as its electrons' and holes', whose masses depend strongly on the functional and the U, and whose real carriers often hop as small polarons."}}, "run_times": {"this_property": ["r²SCAN+U single point with band energies, 10 runs (36 atoms, 96 k-points, spin-polarised): from 30 s (bands at 1 k-point) to 4.7 min (bands at 124 k-points) on 16 vCPUs, summing to 15 min.", "BoltzTraP2, band interpolation and Boltzmann transport (36 atoms, 30 bands, 464 irreducible k-points): 24 s on 4 vCPUs (Intel Xeon).", "Together these used 3.9 vCPU-hours."]}}